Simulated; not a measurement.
{"series": "Ions by the loss of NH3 from MF(NH3), in the gas", "what_changes": "the central atom, M", "about": "These values are gathered from the members' own records, and the series may have further members that aren't given here. A pair of members is compared in the methods that have both. The methods disagree on it if two put it in opposite orders, each by more than any stated margin, and it's otherwise too close to tell if one is within that margin. Signs are counted likewise. A percentage is null where the mean size is within the margin. Agreement between methods doesn't show that they're right.", "quantities": [{"quantity": "the threshold at 0 K of dissociative ionisation, in eV", "methods_and_checks": ["A threshold is the least energy that an electron has to bring for the parts at rest, with no barrier or resonance calculated, and a negative one means that the step gives out energy. Single points in PySCF, in a triple-zeta basis with diffuse functions (quadruple zeta for CCSD(T)), on ωB97X-D3(BJ) structures, with a shared spin–orbit shift and, unless the value is vertical, zero-point energy. A member may never have been made. Each ion has the lowest form that any start reached. Other isomers weren't searched for, and may lie lower. The check that follows covers only the members that are marked as within it. On 16 measured thresholds of dissociative ionisation (of halomethanes, three hydrides and three carbonyls), ωB97M-V is off by a mean of 0.25 eV (2.1%), which passes the limit of 3% that was set beforehand, as do its trends."], "members": [{"member": "e⁻ + TiF(NH3) → TiF⁺ + NH3 + 2 e⁻", "note": "The methods disagree on the spin of TiF(NH3): the doublet is lower in ωB97M-V, by up to 0.09 eV. The relaxed TiF(NH3) is taken as the quartet in every method.", "ωB97M-V": 7.69, "PBE0-D3(BJ)": 7.98, "r²SCAN-D4": 8.14, "B2GP-PLYP-D3(BJ)": 7.83, "CCSD(T)": 7.87}, {"member": "e⁻ + HfF(NH3) → HfF⁺ + NH3 + 2 e⁻", "note": "In ωB97M-V, HfF⁺ is a mixture of spins (⟨S²⟩ is 0.38, against 0.00 for a pure singlet), and no energy is corrected for that.", "ωB97M-V": 8.0, "PBE0-D3(BJ)": 8.07, "r²SCAN-D4": 8.01, "B2GP-PLYP-D3(BJ)": 8.11, "CCSD(T)": 8.07}, {"member": "e⁻ + BF(NH3) → BF⁺ + NH3 + 2 e⁻", "note": "BF(NH3) has its NH3 only loosely held, 2.8 Å from B at the nearest, with no true bond.", "ωB97M-V": 11.13, "PBE0-D3(BJ)": 10.92, "r²SCAN-D4": 10.77, "B2GP-PLYP-D3(BJ)": 10.92, "CCSD(T)": 11.14}, {"member": "e⁻ + SiF(NH3) → SiF⁺ + NH3 + 2 e⁻", "ωB97M-V": 7.9, "PBE0-D3(BJ)": 8.4, "r²SCAN-D4": 8.46, "B2GP-PLYP-D3(BJ)": 8.08, "CCSD(T)": 8.08}], "agreement": {"margin": 0.05, "all methods": {"on_each_member's_sign": {"agree": 4, "disagree": 0}, "on_each_pair's_order": {"agree": 4, "disagree": 2}}, "PBE0-D3(BJ) against ωB97M-V": {"on_each_member's_sign": {"agree": 4, "disagree": 0}, "on_each_pair's_order": {"agree": 5, "disagree": 1}, "mean_difference": 0.162, "mean_absolute_difference_as_percent_of_the_mean_size": 3.1, "mean_absolute_difference_in_changes_between_members_as_percent_of_their_mean_size": 22.6}, "r²SCAN-D4 against ωB97M-V": {"on_each_member's_sign": {"agree": 4, "disagree": 0}, "on_each_pair's_order": {"agree": 4, "disagree": 2}, "mean_difference": 0.165, "mean_absolute_difference_as_percent_of_the_mean_size": 4.0, "mean_absolute_difference_in_changes_between_members_as_percent_of_their_mean_size": 30.7}, "B2GP-PLYP-D3(BJ) against ωB97M-V": {"on_each_member's_sign": {"agree": 4, "disagree": 0}, "on_each_pair's_order": {"agree": 5, "disagree": 0, "too_close_to_tell": 1}, "mean_difference": 0.055, "mean_absolute_difference_as_percent_of_the_mean_size": 1.8, "mean_absolute_difference_in_changes_between_members_as_percent_of_their_mean_size": 11.5}, "CCSD(T) against ωB97M-V": {"on_each_member's_sign": {"agree": 4, "disagree": 0}, "on_each_pair's_order": {"agree": 5, "disagree": 0, "too_close_to_tell": 1}, "mean_difference": 0.11, "mean_absolute_difference_as_percent_of_the_mean_size": 1.3, "mean_absolute_difference_in_changes_between_members_as_percent_of_their_mean_size": 6.0}}}, {"quantity": "the threshold at 0 K of dissociative attachment, with the electron on what remains, in eV", "methods_and_checks": ["A threshold is the least energy that an electron has to bring for the parts at rest, with no barrier or resonance calculated, and a negative one means that the step gives out energy. Single points in PySCF, in a triple-zeta basis with diffuse functions (quadruple zeta for CCSD(T)), on ωB97X-D3(BJ) structures, with a shared spin–orbit shift and, unless the value is vertical, zero-point energy. A member may never have been made. Each ion has the lowest form that any start reached. Other isomers weren't searched for, and may lie lower. Thresholds of attachment aren't checked against measurements."], "members": [{"member": "e⁻ + TiF(NH3) → TiF⁻ + NH3", "note": "The methods disagree on the spin of TiF(NH3): the doublet is lower in ωB97M-V, by up to 0.09 eV. The relaxed TiF(NH3) is taken as the quartet in every method.", "ωB97M-V": -0.1, "PBE0-D3(BJ)": 0.18, "r²SCAN-D4": 0.28, "B2GP-PLYP-D3(BJ)": 0.03, "CCSD(T)": -0.14}, {"member": "e⁻ + HfF(NH3) → HfF⁻ + NH3", "ωB97M-V": 0.86, "PBE0-D3(BJ)": 0.73, "r²SCAN-D4": 0.7, "B2GP-PLYP-D3(BJ)": 0.92, "CCSD(T)": 0.74}, {"member": "e⁻ + SiF(NH3) → SiF⁻ + NH3", "ωB97M-V": -0.01, "PBE0-D3(BJ)": -0.08, "r²SCAN-D4": -0.14, "B2GP-PLYP-D3(BJ)": -0.02, "CCSD(T)": -0.1}], "agreement": {"margin": 0.05, "all methods": {"on_each_member's_sign": {"agree": 1, "disagree": 1, "too_close_to_tell": 1}, "on_each_pair's_order": {"agree": 2, "disagree": 1}}, "PBE0-D3(BJ) against ωB97M-V": {"on_each_member's_sign": {"agree": 1, "disagree": 1, "too_close_to_tell": 1}, "on_each_pair's_order": {"agree": 2, "disagree": 1}, "mean_difference": 0.0267, "mean_absolute_difference_as_percent_of_the_mean_size": 49.5, "mean_absolute_difference_in_changes_between_members_as_percent_of_their_mean_size": 42.7}, "r²SCAN-D4 against ωB97M-V": {"on_each_member's_sign": {"agree": 1, "disagree": 1, "too_close_to_tell": 1}, "on_each_pair's_order": {"agree": 2, "disagree": 1}, "mean_difference": 0.03, "mean_absolute_difference_as_percent_of_the_mean_size": 69.1, "mean_absolute_difference_in_changes_between_members_as_percent_of_their_mean_size": 56.3}, "B2GP-PLYP-D3(BJ) against ωB97M-V": {"on_each_member's_sign": {"agree": 1, "disagree": 0, "too_close_to_tell": 2}, "on_each_pair's_order": {"agree": 2, "disagree": 0, "too_close_to_tell": 1}, "mean_difference": 0.06, "mean_absolute_difference_as_percent_of_the_mean_size": 20.6, "mean_absolute_difference_in_changes_between_members_as_percent_of_their_mean_size": 14.6}, "CCSD(T) against ωB97M-V": {"on_each_member's_sign": {"agree": 2, "disagree": 0, "too_close_to_tell": 1}, "on_each_pair's_order": {"agree": 2, "disagree": 0, "too_close_to_tell": 1}, "mean_difference": -0.0833, "mean_absolute_difference_as_percent_of_the_mean_size": 25.8, "mean_absolute_difference_in_changes_between_members_as_percent_of_their_mean_size": 8.3}}}]}